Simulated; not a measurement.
{"formula": "TiWMn2", "space_group": "P4/mmm", "property": "Bader charges", "method": {"name": "r²SCAN, with Bader's analysis of the density", "program": "our DFT code", "known_error": "In our tests on over 100 crystals, our DFT code's and VASP's mean charges of an element differed by 0.01 e in the median, and by about 0.3 e at most, in perchlorates, where our DFT code's match a calculation with all the electrons."}, "notes": ["A Bader charge is not an oxidation state: in a salt it's usually smaller, and in an alloy it also counts how the atoms share the space.", "Our own script averages the atoms' charges, and gives any maximum of the density on a bond between two like atoms of a non-metal or metalloid to those atoms.", "Electrons between the atoms, as in an electride, count as an atom's unless the density has a maximum there.", "The values leave out spin–orbit coupling."], "caution": "The crystal's structure or ground state is in some doubt; see the notes after the results.", "values": {"mean_charges_e": {"Ti": 1.3, "W": -0.2, "Mn": -0.55}, "mean_basin_volumes_Å3": {"Ti": 9.2, "W": 16.7, "Mn": 13.1}}, "structure": {"cell": {"a": 4.196, "c": 2.962}, "sites": [["Ti", "1a", 0, 0, 0], ["W", "1c", 0.5, 0.5, 0], ["Mn", "2e", 0, 0.5, 0.5]], "relaxed_in": "r²SCAN", "starting_structure": "a calculated one from the Open Quantum Materials Database"}, "ground_state": {"method": "r²SCAN", "program": "our DFT code", "energy_above_hull_meV_per_atom": 44, "magnetic_order": "none"}, "notes_on_the_results": {"notes": ["The remaining notes are on the crystal's structure and ground state.", "Another structure of this formula, one from the Materials Project in space group Fm-3m, lies 18 meV per atom below the crystal."]}, "run_times": {"this_property": ["Our DFT code, r²SCAN single point with Bader charges (4 atoms, 3,872 k-points): 31 s on 4 vCPUs (AMD EPYC)."]}}